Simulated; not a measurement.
{"formula": "TaON", "space_group": "C2/m", "property": "point defect", "of": {"defect": "Ti on Ta's site", "site": ["Ta", "4i", 0.1885, 0, 0.8049]}, "method": {"name": "r²SCAN supercell at one k-point, searched from several starting structures in PBEsol, corrected for its size, and set against HSE06's band edges", "program": "VASP 6.6.1, with our DFT code for the band edges and the permittivity, and pydefect 0.10.1 for the correction", "known_error": "Twenty-four acceptors' levels were 0.26 eV from measured ones on average, and mostly too deep; formation energies were 0.5 eV off for Schottky and Frenkel pairs, nearly all in halides, and a like calculation of neutral oxygen vacancies was 0.8 eV off."}, "notes": ["Charges from +1 to −2 were calculated, in a supercell of 72 atoms whose images lie 9.7 Å apart. There, at one mean-value k-point, away from Γ, VASP relaxed eleven defect structures with PBEsol, and then, with r²SCAN, the best at each charge that the defect held. A relaxation stops, often at its first step in the second functional, once it is predicted to gain under 4 meV more in the first or 8 meV in the second, and that gain is counted. One that runs out of steps may have up to 50 meV left. The size correction (after Kumagai and Oba) uses a static permittivity of 31 to 41 by axis. Of two sites it is on the one that is lowest at a charge of −1, by 0.01 eV in PBEsol. Its other charges were started only there, and on another site its levels may differ.", "Where Ti has a partly filled d or f shell, its levels are less sure, since r²SCAN misplaces such a shell.", "The remaining notes are on the crystal's structure and ground state.", "A real form can lie above another if it is made at high pressure or temperature. DFT can also misrank two forms, as r²SCAN puts rutile above anatase, and hcp Co above bcc.", "The gap in r²SCAN is typically 20 to 30% too narrow, by our tests."], "caution": "Some of these results are doubtful; see the notes after them.", "structure": {"cell": {"a": 13.063, "b": 3.857, "c": 6.722, "beta": 107.68}, "sites": [["Ta", "4i", 0.1023, 0, 0.2078], ["Ta", "4i", 0.1885, 0, 0.8049], ["O", "4i", 0.1403, 0, 0.5065], ["O", "4i", 0.3649, 0, 0.7892], ["N", "4i", 0.0543, 0, 0.863], ["N", "4i", 0.2586, 0, 0.1476]], "relaxed_in": "r²SCAN", "starting_structure": "a measured one from the Crystallography Open Database"}, "values": {"host_band_gap_eV": 3.38, "stable_charges": [0, -1], "further_charges_may_be_stable": true, "transition_levels": [{"charges": "0/-1", "above_valence_band_eV": null, "below_conduction_band_eV": null}], "formation_energy_with_fermi_level_at_valence_band_top_eV": {"0": null, "-1": 3.27, "-2": 6.69}, "formation_energy_with_fermi_level_in_mid_gap_eV": 1.58, "growth_for_these_energies": {"favours_the_defect": "most", "chemical_potentials_from_elements_at_0_K_eV": {"Ti": -2.85, "Ta": -1.74}, "in_equilibrium_with": ["N₂ gas at 1000 K and 1 bar", "solid Ta₃O₆N from the Materials Project", "solid TiN from the Materials Project"]}}, "ground_state": {"method": "r²SCAN", "program": "our DFT code", "energy_above_hull_meV_per_atom": 42, "magnetic_order": "none"}, "notes_on_the_results": {"notes": ["Aligned by the mean electrostatic potential, HSE06's valence-band top lies 0.51 eV below r²SCAN's, and its conduction-band bottom 0.24 eV above r²SCAN's, whose gap is 2.63 eV with the supercell's settings. These values leave out spin–orbit coupling, which hardly changes the ground state's gap. Unless it is said below, a deep level stays put while those edges move, so its depth changes by that edge's shift.", "The level (0/−1) isn't settled: at a charge of 0, the search for a trapped hole found only one that has at most a quarter of its orbital on any one atom, and whose depth this method can't give. Such a carrier can still be a small polaron that one atom shares with its neighbours. By r²SCAN or r²SCAN+rVV10, with the self-interaction taken out, most that we examined had over two thirds of their orbital on seven atoms. It isn't known whether the defect can turn positive.", "At a charge of −1, it has 4 N at 1.88 to 2.19 Å and 1 O at 1.90 Å, where Ta had 1 O at 1.91 Å and 4 N at 1.91 to 2.21 Å.", "These further numbers aren't settled. At a charge of 0 the search for a trapped hole found one that is bound by 0.32 eV, but only 23% of it lies on its leading atom. The distortion that traps the hole costs 0.51 eV, so that its light would peak at 2.55 eV.", "These numbers aren't settled, and are only for information. With the Fermi level at the valence-band top, the formation energy came out at 3.25 eV or less at a charge of 0. A bound isn't a run's energy, but that of the next charge with a weakly bound carrier added.", "With the Fermi level at the valence-band top, the formation energy is 4.26 eV at a charge of +1. By these runs that charge is never stable, and in a larger cell the defect may not keep it.", "N₂ and O₂ are taken as no richer than at 1000 K and 1 bar, and all else is at 0 K. With the Fermi level less than 0.11 eV below the conduction-band bottom its energy is below zero, so it would form until it had pushed the Fermi level back.", "At a charge of −2, where it isn't stable, the last carriers may be the band's own, which only so small a cell holds near the defect. Only the nearest neighbours are listed, so longer bonds may be left out. In such a compound of Ta, HSE06's gap may be too wide as well as too narrow, and the levels' depths err with it. The edges' error also passes into the formation energies of charged states, and of those with a shallow or localised carrier.", "The remaining notes are on the crystal's structure and ground state.", "The crystal lies 42 meV per atom above another structure of this formula, a measured one (COD 1525454) in space group P2_1/c."]}, "run_times": {"this_property": ["Our DFT code, r²SCAN single point (12 atoms, 72 k-points): 8 s on 4 vCPUs (AMD EPYC).", "Our DFT code, HSE06 single point with band energies (12 atoms, 72 k-points, bands at 7 k-points): 78 s on 16 vCPUs (AMD EPYC).", "Our DFT code, r²SCAN single point with band energies (12 atoms, 135 k-points, bands at 4 k-points): 10 s on 4 vCPUs (AMD EPYC).", "Our DFT code, r²SCAN DFPT Γ-point phonons, permittivity and Born charges with their ground state (12 atoms, 96 k-points, further k-points of its own for the field's response): 35 s on 16 vCPUs (AMD EPYC).", "pydefect, finite-size charge corrections, 20 runs: 2 to 4 s each on 4 vCPUs, summing to 50 s.", "Its runs, timed or not, include those on the perfect crystal, and any on an element, but not those behind its hull of competing phases."]}}